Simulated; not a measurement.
{"formula": "CsYCrCl6", "space_group": "C2", "property": "effective masses", "method": {"name": "r²SCAN+U+rVV10 without spin–orbit coupling or phonons, as the bare bands' conductivity masses, averaged over each edge's carriers at 300 K", "program": "The DFT code and BoltzTraP2 26.3.1"}, "notes": ["A carrier's mass is the harmonic mean over directions.", "The distance to the next band is the least at one k-point, among the states within 0.1 eV of the edge.", "A density-of-states mass is that of one band with both spins which would hold as many carriers.", "The moments are held in their order, which a real crystal may have lost at 300 K. Another order, even of nearly the same energy, can halve or double a heavy mass.", "Values are capped at 50 mₑ. A heavier mass is only rough, and the interpolation's noise can make it far too light.", "These masses can depend strongly on the U, and with the same U two codes differed by a quarter in one of our tests. Real carriers in such a crystal may hop as small polarons, which are left out.", "Coordinates of k are in the reciprocal axes of the conventional cell.", "The remaining notes are on the crystal's structure and ground state.", "In our tests on five chlorides and bromides, the gap in r²SCAN with a U was up to 1.5 eV too narrow.", "r²SCAN+U+rVV10 can choose the wrong magnetic order, or give one to a crystal that really has none."], "caution": "Some of these results are doubtful; see the notes after them.", "values": {"electron_mass_mₑ": 18, "electron_masses_by_direction_mₑ": {"at 2° from [101]": 9.7, "along b": 21, "at 9° from [10−1]": "over 50"}, "electron_density_of_states_mass_mₑ": 8.0, "effective_density_of_conduction_states_at_300_K_per_cm3": 5.7e+20, "conduction_bottom_at": "zone-boundary point k = (0, 1, 0.5)", "distance_to_the_next_conduction_band_of_its_spin_eV": 1.57, "distance_to_the_conduction_bottom_of_the_other_spin_eV": 1.46, "hole_mass_mₑ": "over 50", "hole_masses_by_direction_mₑ": {"at 16° from [10−1]": 39, "along b": "over 50", "at 9° from [101]": "over 50"}, "hole_density_of_states_mass_mₑ": 14, "effective_density_of_valence_states_at_300_K_per_cm3": 1.3e+21, "valence_top_at": "zone-boundary point k = (0, 0, 0.5)", "distance_to_the_next_valence_band_of_its_spin_eV": 0.92, "distance_to_the_valence_top_of_the_other_spin_eV": 2.44}, "structure": {"cell": {"a": 6.878, "b": 11.189, "c": 7.734, "beta": 93.43}, "sites": [["Cs", "2a", 0, 0, 0], ["Y", "2b", 0, 0.343, 0.5], ["Cr", "2b", 0, 0.6852, 0.5], ["Cl", "4c", 0.1318, 0.5306, 0.6873], ["Cl", "4c", 0.1774, 0.8342, 0.6734], ["Cl", "4c", 0.1885, 0.205, 0.7191]], "relaxed_in": "r²SCAN+U+rVV10 (U = 1 eV on Cr)", "starting_structure": "a calculated one from the Alexandria database"}, "ground_state": {"method": "r²SCAN+U+rVV10", "program": "dft", "energy_above_hull_meV_per_atom": 50, "magnetic_order": "ferromagnetic", "kind_of_order_is_decided_in_this_method": false}, "notes_on_the_results": {"notes": ["Electrons, whose edge lies at the zone-boundary point k = (0, 1, 0.5): 9.71 mₑ at 2° from [101], 20.8 along b and 61 at 9° from [10−1], with a harmonic mean of 17.9. Their density-of-states mass, that of one band with both spins which would hold as many carriers as all their valleys do, is 8.01 mₑ. At the edge's own wavevector, the next band of its spin lies 1.73 eV higher. Among the states within 0.1 eV of the edge, that vertical distance falls to about 1.57 eV. The other spin's edge lies about 1.46 eV higher.", "Holes, whose edge lies at the zone-boundary point k = (0, 0, 0.5): 38.9 mₑ at 16° from [10−1], 68 along b and 160 at 9° from [101], with a harmonic mean of 64. Their density-of-states mass, that of one band with both spins which would hold as many carriers as all their valleys do, is 13.6 mₑ. At the edge's own wavevector, the next band of its spin lies 1.02 eV lower. Among the states within 0.1 eV of the edge, that vertical distance falls to about 0.92 eV. The other spin's edge lies about 2.44 eV lower.", "The gap of these bands, 1.72 eV, is well under HSE06's, 3.41, but HSE06 can overstate the gaps of such compounds, so either may be the nearer.", "The remaining notes are on the crystal's structure and ground state.", "The magnetic order is undecided, since the lowest states are too close to rank with confidence."], "on_the_method": {"known_error": "We have no test on magnets or on bands as narrow as its electrons' and holes', whose masses depend strongly on the functional and the U, and whose real carriers often hop as small polarons."}}, "run_times": {"this_property": ["r²SCAN+U+rVV10 single point with band energies, 4 runs (9 atoms, 144 k-points, spin-polarised): from 43 s (bands at 152 k-points) to 57 s (bands at 55 k-points) on 16 vCPUs (Intel Xeon), summing to 3.3 min.", "BoltzTraP2, band interpolation and Boltzmann transport (9 atoms, 2 bands, 167 irreducible k-points): 3 s on 4 vCPUs (AMD EPYC).", "Together these used 53 vCPU-minutes."]}}